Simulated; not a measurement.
{"formula": "VP4O12", "space_group": "P2_1", "property": "spontaneous polarisation and its reversal", "method": {"name": "r²SCAN+U (U = 1 eV on V), with a search for a non-polar structure from which the Berry phase could be followed, at 0 K", "program": "The DFT code, with our own scripts for that search", "known_error": "The error of these figures isn't known, since our tests against measurement counted no such run."}, "notes": ["References were sought only in the crystal's primitive cell. An antipolar order that needs a larger cell wasn't tried, and could lie far lower, even below the crystal.", "The remaining notes are on the crystal's structure and ground state.", "r²SCAN+U can choose the wrong magnetic order, or give one to a crystal that really has none.", "A U can give moments to a compound with one d electron that really has none, as it does the metal SrVO₃, and VO₂, whose ions really pair."], "caution": "Some of these results are doubtful; see the notes after them.", "structure": {"cell": {"a": 5.126, "b": 13.47, "c": 7.275, "beta": 101.19}, "sites": [["V", "2a", 0.0034, -0.0005, 0.0054], ["P", "2a", 0.2811, 0.5947, 0.3723], ["P", "2a", 0.3802, 0.9479, 0.4038], ["P", "2a", 0.4745, 0.3623, 0.9333], ["P", "2a", 0.48, 0.138, 0.9419], ["O", "2a", 0.1315, 0.6823, 0.4038], ["O", "2a", 0.1327, 0.5118, 0.2455], ["O", "2a", 0.1442, 0.9887, 0.2601], ["O", "2a", 0.2057, 0.3776, 0.9803], ["O", "2a", 0.2133, 0.1223, 0.9916], ["O", "2a", 0.2932, 0.5802, 0.9457], ["O", "2a", 0.302, 0.9233, 0.9603], ["O", "2a", 0.3324, 0.9008, 0.5728], ["O", "2a", 0.4224, 0.542, 0.5594], ["O", "2a", 0.4411, 0.7509, 0.0285], ["O", "2a", 0.4596, 0.3773, 0.7161], ["O", "2a", 0.4666, 0.1186, 0.7266]], "relaxed_in": "r²SCAN+U (U = 1 eV on V)", "starting_structure": "a calculated one from the Alexandria database"}, "values": {"spontaneous_polarisation_μC_per_cm2": null, "switching_barrier_upper_bound_meV_per_atom": null, "polar_well_depth_upper_bound_meV_per_atom": null, "ideal_switching_field_upper_bound_MV_per_cm": null}, "ground_state": {"method": "r²SCAN+U", "program": "dft", "energy_above_hull_meV_per_atom": 20, "magnetic_order": "ferromagnetic", "kind_of_order_is_decided_in_this_method": false}, "notes_on_the_results": {"notes": ["No polarisation or barrier is given. The reference is a non-polar structure halfway to the reversed crystal, but the electrons' state and its Berry phase couldn't be followed smoothly to it. Each atom is taken straight to a nearby place of its kind in the reversed copy, so routes on which a group turns far, and most on which layers slide, aren't tried.", "Relaxed with its symmetry held, the reference has space group P2_1/m, and came out 0.7 meV per atom above the crystal.", "With its own axes and origin, it has a = 5.228 Å, b = 13.106 Å, c = 7.071 Å and beta = 101.05°, with V at 2a (0, 0, 0), P at 4f (0.322, 0.14, 0.3368), P at 4f (0.4985, 0.6382, 0.0258), O at 2e (0.1861, 0.25, 0.2873), O at 2e (0.4166, 0.25, 0.9042), O at 4f (0.1156, 0.065, 0.2333), O at 4f (0.2398, 0.6146, 0.0762), O at 4f (0.2757, 0.0693, 0.8996), O at 4f (0.4366, 0.1238, 0.5375) and O at 4f (0.4591, 0.6423, 0.7977).", "This reference did relax, but we give no depth for the polar well where a calculation on its route failed or is in doubt.", "With a U this crystal's electrons have several states, which weren't searched again in the reference. That could therefore lie lower, so its energy, the well's depth and the field aren't given as values. Where a reference slides back into the crystal, it is relaxed again from a symmetric filling of the orbitals, which can leave it tens of meV per atom too high.", "The remaining notes are on the crystal's structure and ground state.", "The magnetic order is undecided, since the lowest states are too close to rank with confidence.", "The gap depends on the order: in r²SCAN+U and on the same k-points, another state, with opposed spins and no net moment, has a gap that is 0.24 eV wider."]}, "run_times": {"this_property": ["r²SCAN+U relaxation, 2 runs (34 atoms, spin-polarised): 43 s (80 k-points, 2 steps) and 1.9 min (20 k-points, 17 steps) on 16 vCPUs (AMD EPYC).", "r²SCAN+U single point with band energies, 3 runs (34 atoms, 80 k-points, spin-polarised): from 45 s (bands at 33 k-points) to 66 s (bands at 60 k-points) on 16 vCPUs (AMD EPYC), summing to 2.6 min.", "r²SCAN+U single point with Berry-phase polarisation, 12 runs (34 atoms, 40 k-points, spin-polarised): 27 to 47 s each on 16 vCPUs (AMD EPYC), summing to 7.5 min.", "Together these used 3.4 vCPU-hours."]}}